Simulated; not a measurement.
{"formula": "CoC6N6H3", "space_group": "P-31m", "property": "relaxed structure and formation energy", "method": {"name": "r²SCAN", "program": "dft", "known_error": "On compounds other than oxides and halides in our tests, it missed measured formation enthalpies by 0.06 eV per atom and volumes by 1.6% on average. Its competing phases and elements may have used any of our builds. Put on one zero, their energies agreed within 0.13 meV per atom in nine of ten, but about one magnetic run in fifty ended in another state."}, "notes": ["A learned potential took the relaxation's first steps, and DFT finished it. No distortion of lower symmetry was looked for, except any that an order of spins or orbitals brings, so the crystal may be unstable against one.", "The hull is built from a list of measured and predicted phases of these elements, in the same method. Most of those were relaxed by a learned potential and then loosely by DFT, which in a few left the potential's cell as it was.", "In our tests the cohesive energies of 22 transition metals missed by 0.4 eV per atom on average, and a compound carries its elements' errors in proportion.", "Our list of phases has no other structure of this formula, so none was compared.", "The gap in r²SCAN is typically 20 to 30% too narrow, by our tests."], "structure": {"cell": {"a": 6.403, "c": 5.601}, "sites": [["Co", "1a", 0, 0, 0], ["C", "6k", 0.2369, 0, 0.1952], ["N", "6k", 0.3783, 0, 0.3228], ["H", "3g", 0.5, 0, 0.5]], "relaxed_in": "r²SCAN", "before_relaxation": {"source": "a calculated one from the Materials Project", "space_group": "P-31m", "cell": {"a": 6.486, "c": 5.591}, "sites": [["Co", "1a", 0, 0, 0], ["C", "6k", 0.2351, 0, 0.1951], ["N", "6k", 0.377, 0, 0.323], ["H", "3g", 0.5, 0, 0.5]]}}, "values": {"formation_energy_eV_per_atom": 0.294, "energy_above_hull_meV_per_atom": 391, "cohesive_energy_eV_per_atom": 5.09, "band_gap_eV": 4.71, "gap_is_direct": true, "least_direct_gap_eV": 4.71, "density_g_per_cm3": 1.82, "volume_Å3_per_atom": 12.43, "magnetic_order": "none", "dimensions_of_bonding": 3, "is_polar": false, "nearest_neighbours_Å": {"C–N": 1.15, "N–H": 1.26, "Co–C": 1.87}, "neighbours": {"Co": "6 C at 1.87 Å [CoC₆ octahedron]", "C": "1 N at 1.15 Å and 1 Co at 1.87 Å (N–C–Co 177°)", "N": "1 C at 1.15 Å and 1 H at 1.26 Å", "H": "2 N at 1.26 Å (180° apart)"}, "lowest_mixture_of_other_formulas": [{"formula": "C3H6N6", "space_group": "P2_1/c", "share_of_atoms": 0.469, "formation_energy_eV_per_atom": -0.2}, {"formula": "C", "share_of_atoms": 0.281}, {"formula": "N2", "space_group": "Pa-3", "share_of_atoms": 0.188, "formation_energy_eV_per_atom": -0.016, "structure_is_from": "the Materials Project"}, {"formula": "Co", "share_of_atoms": 0.062}], "energy_above_that_mixture_meV_per_atom": 391}, "notes_on_the_results": {"notes": ["The formation energy is relative to ferromagnetic fcc Co (lower in r²SCAN than its usual form), graphite, N₂ molecules and H₂ molecules.", "The relaxed crystal is itself among the listed phases, one from the Materials Project, and the Materials Project or the COD lists a sample in its space group.", "No moments survive from a start with parallel spins.", "The band gap is direct, at L."]}, "run_times": {"relaxation_and_ground_state": ["r²SCAN single point, 3 runs (16 atoms): from 5 s (80 k-points, spin-polarised) to 8 s (252 k-points) on 4 vCPUs (AMD EPYC), summing to 18 s.", "r²SCAN relaxation (16 atoms, 80 k-points, 6 steps): 12 s on 4 vCPUs (AMD EPYC).", "r²SCAN single point with band energies, 2 runs (16 atoms, 4×4×4 k-mesh): 7 s (bands at 57 k-points) and 9 s (bands at 20 k-points) on 4 vCPUs (AMD EPYC).", "Together these used 3.1 vCPU-minutes."]}}